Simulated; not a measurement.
{"fragment": "CH3C(CH)O", "formula": "C3H4O", "face": "Ir(100)", "about": "Part of a network of reactions for the thermal atomic layer deposition of Ir on itself. The slab was cut from the crystal at rev-vdW-DF2's lattice (a = 3.859 Å), and is 7.7 Å thick, with its lowest 60% of atoms held. In rev-vdW-DF2 its surface energy is 22% above that of the lowest face that was tried, (111). In rev-vdW-DF2's tests of this slab with Cl, CO and an adatom, a finer k-mesh than the energies' moved an energy of adsorption by up to 0.009 eV (0.5%), a wider cell (where the site was the same) by 0.02 eV (0.9%), and more held layers by 0.06 eV (3.3%), where the percentages are of those energies' mean size. This face is as it was cut. A real clean Ir(100) takes on a denser, nearly hexagonal top layer, which many adsorbates undo, and which wasn't calculated.", "method": "Plane-wave PAW DFT. rev-vdW-DF2 made the structures and vibrations, from starts that learned potentials proposed, and r²SCAN+rVV10, optB88-vdW and RPBE are single points on those structures. optB88-vdW is close kin to rev-vdW-DF2, so their agreement shows little, and RPBE has no dispersion, so it binds large fragments too weakly. A star marks what is adsorbed. Each fragment is alone in its cell on a clean face, where a film that grows is crowded and rough. Energies are electronic, with no zero-point energy unless they say so. The slab is Ir80, with its lowest 48 atoms held, in a cell of 1.19 nm² by 25 Å, with a dipole correction. Its k-mesh is 2×2 shifted for structures and 3×3 shifted for energies, which are extrapolated from a Gaussian smearing of 0.2 eV. Each energy had a search for lower electronic states. rev-vdW-DF2's also tested for a magnet, and the other methods have spin only where it found one. Free molecules and solids were relaxed in rev-vdW-DF2 too, in cells and meshes of their own, and each method has one cutoff for them and the slab. Atoms count as bonded within 1.22 times the sum of their covalent radii plus 0.1 Å, and hollows of different stacking aren't told apart. Wavenumbers are with the slab held still, so by the reduced mass the stretch of a bond to one of its atoms is too low, by up to about half where that atom is much the lighter.", "search": "The learned potential PET-MAD relaxed 112 starts, which were made by docking it at random sites. It then tried 64 changes to the lowest. Another learned potential relaxed 144 more starts. DFT relaxed 5 of the proposed structures.", "known_errors": ["Against 9 binding energies of H, O and small molecules on Ru, Rh and Ir, derived from measurements, the mean absolute error was 0.33 eV (29% of the mean size) in rev-vdW-DF2, 0.49 (43%) in r²SCAN+rVV10, 0.33 (29%) in optB88-vdW and 0.29 (25%) in RPBE. In rev-vdW-DF2, all of them were too strong. RPBE's error is mostly that of NH₃ and two alkanes, which it binds too weakly or not at all. In rev-vdW-DF2, 7 differences between them of over 0.2 eV (0.61 on average) were 25% off, and 100% had the right sign. So rev-vdW-DF2 missed our pass mark (0.2 eV and 25%, with differences under 50% off and 85% right in sign). Trends between faces are barely tested. No measured case had a halogen, a precursor or a large ligand, or was on Mo or a compound.", "A random 75 early fragments were searched again, about three times as hard and from another seed. In rev-vdW-DF2 that found a state over 0.1 eV lower (3% of a mean formation energy) in 6 of them, by at most 0.8 eV. The larger ones among them had had about 50 to 65 starts on PET-MAD, where later ones have 112."], "first_starts_that_became_something_else_on_PET-MAD": {"CH3C(C)O* + H*": 3}, "formation_energy_eV": {"reaction": "3 CH4(g) + H2O(g) → CH3C(CH)O* + 5 H2(g)", "rev-vdW-DF2": 1.82, "r²SCAN+rVV10": 1.9, "optB88-vdW": 1.81, "RPBE": 3.28, "range": "1.47 eV, 67% of their mean size (0.09 eV without RPBE)", "signs": "agree"}, "in_rev-vdW-DF2": {"bonded": "C to 2 Ir; O to 2 Ir", "bonds_to_the_slab_Å": {"C1–Ir(s)": [2.04, 2.16], "O8–Ir(s)": [2.13, 2.16]}, "own_bonds_Å": {"C1–H2": 1.1, "C1–C3": 1.42, "C3–C4": 1.5, "C4–H5": 1.1, "C4–H6": 1.1, "C4–H7": 1.1, "C3–O8": 1.35}, "bader_charge_e": -0.5, "bader_charges_e": {"C1": -0.25, "H2": 0.07, "C3": 0.53, "C4": 0.04, "H5": 0.04, "H6": 0.04, "H7": 0.05, "O8": -1.01}, "work_function_eV": {"clean": 5.81, "with_it": 5.11}, "d_band_centre_of_the_bonded_atoms_when_clean_eV": -2.02, "largest_move_of_a_slab_atom_Å": 0.13, "wavenumbers_cm-1": "88 125 159 237 281 291 361 510 551 646 800 833 976 995 1071 1226 1316 1350 1413 1425 2938 3012 3016 3054", "poses_and_their_eV_above_it_on_the_structures_mesh": [["C to 2 Ir; O to 2 Ir", 0.0], ["C to 2 Ir; O to 1 Ir", 0.15], ["C to 2 Ir; C to 1 Ir; O to 1 Ir", 0.44]], "structure_Å": "C1 0.00 0.00 1.63; H2 0.08 -0.84 2.34; C3 0.57 1.22 2.08; C4 1.45 1.32 3.29; H5 1.95 0.36 3.49; H6 0.82 1.58 4.16; H7 2.20 2.11 3.17; O8 0.15 2.42 1.62; Ir(s) 1.50 -0.13 0.09; Ir(s) -1.29 -0.13 0.06; Ir(s) 1.58 2.66 0.05; Ir(s) -1.33 2.63 0.06"}, "run_times": ["a search for a fragment's poses with the learned potential PET-MAD (88 atoms): 722 s on 16 vCPUs (Intel Xeon).", "relaxations with a learned potential, and not DFT (88 atoms): 14 s on one shared H100.", "rev-vdW-DF2 relaxation of a slab, 6 runs (80 to 88 atoms): 58 to 385 s each on 16 vCPUs (AMD EPYC, Intel Xeon).", "rev-vdW-DF2 single point on a slab, with a search for lower electronic states, 3 runs (80 to 88 atoms): 29 to 641 s each on 16 vCPUs (AMD EPYC).", "r²SCAN+rVV10 single point on a slab, with a search for lower electronic states, 2 runs (80 to 88 atoms): 193 to 780 s each on 16 vCPUs (AMD EPYC, Intel Xeon).", "optB88-vdW single point on a slab, with a search for lower electronic states, 2 runs (80 to 88 atoms): 49 to 151 s each on 16 vCPUs (AMD EPYC, Intel Xeon).", "RPBE single point on a slab, with a search for lower electronic states, 2 runs (80 to 88 atoms): 56 to 126 s each on 16 vCPUs (AMD EPYC, Intel Xeon).", "rev-vdW-DF2 force constants of an adsorbate by finite differences in the DFT code, 2 runs (88 atoms): 584 to 1,337 s each on 16 vCPUs (AMD EPYC, Intel Xeon)."]}